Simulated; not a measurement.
{"formula": "Ag2S", "space_group": "P4/nmm", "property": "relaxed structure and formation energy", "method": {"name": "r²SCAN", "program": "dft", "known_error": "On layered and molecular crystals in our tests, it missed measured formation enthalpies by 0.09 eV per atom on average, and without dispersion forces made volumes 4% too large. Its competing phases and elements may have used any of our builds. Put on one zero, their energies agreed within 0.13 meV per atom in nine of ten, but about one magnetic run in fifty ended in another state."}, "notes": ["The hull is built from a list of measured and predicted phases of these elements, in the same method. Most of those were relaxed by a learned potential and then loosely by DFT, which in a few left the potential's cell as it was.", "In our tests the cohesive energies of 22 transition metals missed by 0.4 eV per atom on average, and a compound carries its elements' errors in proportion.", "The formation energy is relative to fcc Ag and orthorhombic S₈.", "r²SCAN puts Cu's and Ag's filled d levels too high, so such a compound's gap is typically 0.6 to 1.1 eV too narrow, and can close."], "structure": {"origin_choice": 2, "cell": {"a": 5.816, "c": 4.005}, "sites": [["Ag", "4d", 0, 0, 0], ["S", "2c", 0.25, 0.25, 0.3277]], "relaxed_in": "r²SCAN", "before_relaxation": {"source": "a calculated one from the Materials Project", "space_group": "P2_1", "cell": {"a": 4.216, "b": 5.745, "c": 5.702, "beta": 102.08}, "sites": [["Ag", "2a", 0.0105, 0, 0.4808], ["Ag", "2a", 0.0821, 0.0864, 0.9953], ["S", "2a", 0.3128, 0.7651, 0.7955]]}}, "values": {"formation_energy_eV_per_atom": -0.11, "energy_above_hull_meV_per_atom": 15, "cohesive_energy_eV_per_atom": 3.01, "band_gap_eV": 0.71, "gap_is_direct": false, "least_direct_gap_eV": 1.77, "density_g_per_cm3": 6.08, "volume_Å3_per_atom": 22.58, "magnetic_order": "none", "dimensions_of_bonding": 2, "is_polar": false, "nearest_neighbours_Å": {"Ag–S": 2.44}, "neighbours": {"Ag": "4 S (2 at 2.44 and 2 at 3.39 Å, the nearest two 180° apart) and 4 Ag at 2.91 Å", "S": "8 Ag (4 at 2.44 and 4 at 3.39 Å)"}, "lowest_mixture_of_other_formulas": [{"formula": "Ag7S4", "space_group": "Pnma", "share_of_atoms": 0.917, "formation_energy_eV_per_atom": -0.086, "structure_is_by_analogy": true}, {"formula": "Ag", "share_of_atoms": 0.083}], "energy_above_that_mixture_meV_per_atom": -31}, "measured": ["Measured on Ag2S (P21/c): band gap 1.1 eV (approximate).", "Measured on Ag2S (α, acanthite, P21/c): band gap 0.9 eV (300 K, direct).", "Measured on Ag2S (P21/c): band gap 0.92 eV (powder, diffuse reflectance spectroscopy).", "Measured on Ag2S (monoclinic, P21/c): band gap 1.0 eV.", "Measured on Ag2S (P21/c): band gap 1.14 eV.", "Measured on Ag2S (P21/c): band gap 1.0 eV (300 K).", "Measured on Ag2S (P21/c): cohesive energy 3.03 eV per atom (heats of formation).", "Measured on Ag2S (argentite/acanthite): density 7.3 g/cm³.", "Measured on Ag2S (beta): density 7.32 g/cm³ (298 K).", "Measured on Ag2S (argentite (acanthite)): density 7.1 g/cm³.", "Measured on Ag2S (α): formation enthalpy -32 kJ/mol (298 K).", "Measured on Ag2S (α): formation enthalpy -32.6 kJ/mol (298.15 K).", "Measured on Ag2S (acanthite, P21/c): formation enthalpy -32.6 kJ/mol (298.15 K).", "Measured on Ag2S (P21/c): volume 18.93 Å³/atom (diffraction).", "Measured on Ag2S (P21/c): volume 17.97 Å³/atom (diffraction)."], "notes_on_the_results": {"notes": ["DFT reaches this structure both by itself and after a learned potential has taken the relaxation's first steps. No distortion of lower symmetry was looked for, except any that an order of spins or orbitals brings, so the crystal may be unstable against one.", "The crystal's relaxation began in space group P2_1 with 6 atoms in the primitive cell, and ended within 0.03 Å of the higher symmetry of space group P4/nmm.", "Through its 4 S, Ag shares edges with 8 Ag, and corners with 12 Ag (Ag–S–Ag 115 to 160°).", "The strongest bonds, judged by their lengths, form layers, and the shortest contact between those is Ag–S at 3.39 Å.", "The crystal lies 15 meV per atom above another structure of this formula, one from the Materials Project in space group Cmcm. That structure has a formation energy of −0.125 eV per atom and 20.3 Å³ per atom, and is listed with 12 atoms in its primitive cell. On its own mesh of k-points, that structure's gap is 1.4 eV in r²SCAN.", "No moments survive from a start with parallel spins.", "The band gap is indirect, from Z to Γ. The least direct gap lies at Γ."]}, "run_times": {"relaxation_and_ground_state": ["The learned potential PET-MAD, first guess at the structure, which DFT may not use (6 atoms): 10 s on 4 vCPUs (AMD EPYC).", "r²SCAN single point, 4 runs (6 atoms): from 12 s (72 k-points, spin-polarised) to 21 s (320 k-points) on 4 vCPUs (AMD EPYC), summing to 64 s.", "r²SCAN relaxation, 5 runs (6 atoms): from 8 s (40 k-points, 3 steps) to 29 s (144 k-points, 8 steps) on 4 vCPUs (AMD EPYC), summing to 1.8 min.", "r²SCAN relaxation (6 atoms, 280 k-points, 2 steps): 11 s on 16 vCPUs (AMD EPYC).", "r²SCAN single point with band energies (6 atoms, 160 k-points, bands at 271 k-points): 10 s on 16 vCPUs (AMD EPYC).", "r²SCAN single point with band energies (6 atoms, 160 k-points, bands at 10 k-points): 11 s on 4 vCPUs (AMD EPYC).", "Together these used 18 vCPU-minutes."]}}